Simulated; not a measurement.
{"material": "perovskite SrTiO₃ with 1 W for Ti and 1 Sr vacancy in 4 formula units, in the lowest arrangement found, stress-free", "wanted": "its permittivity, soft modes and gap, as a capacitor's dielectric", "series": ["perovskite SrTiO₃ with n times 1 W for Ti and 1 Sr vacancy, in the lowest arrangement found, stress-free: the share changes"], "method": "Plane-wave PAW DFT in VASP 6.6.1 (a patched build, r10), at 0 K and without spin, in a neutral periodic cell, Sr₃Ti₃WO₁₂. It has a cutoff of 600 eV, mostly the GW potentials, a correction for Pulay stress, and 16 k-points, moved a quarter of a step off Γ. The learned potential PET-MAD searched for distortions from 34 shaken starts, and PBEsol relaxed its lowest 2 minima and went on from the lowest. Each functional relaxed the atoms and the lattice itself, and went on downhill wherever a vibration at Γ was unstable, alone or with a strain, whose stiffness was taken from the learned potential. So only distortions with this cell's period were tried. Force constants are by central differences: along all 54 directions in PBEsol, and along the soft and polar ones (16 in r²SCAN+rVV10 and 17 in the LDA) in the others, with PBEsol's between the rest. Optical permittivities and Born charges are by perturbation theory, which VASP doesn't have for meta-GGAs. So each permittivity that is labelled r²SCAN+rVV10 has that functional's structure and forces, but PBEsol's optical part and Born charges on that structure. For fields of 1 MV/cm, the atoms are relaxed at fixed strain under the field's forces on their zero-field Born charges, with the symmetry that the field leaves. Gaps are on a finer mesh through Γ. A hybrid's is for the r²SCAN+rVV10 structure, as PBEsol's gap there plus the hybrid's change from it on a coarse mesh. The dielectric-dependent hybrid is PBE0 with its share of exact exchange set to 1 over PBEsol's mean optical permittivity there.", "definitions": "Permittivities are relative and at fixed strain, for one domain with classical ions at 0 K, and have no part from moving walls, hopping defects or carriers. a, b and c are the conventional axes of the ideal perovskite structure, as this cell deforms them. Where it shears them, values along a, b and c are along the three perpendicular directions that lie nearest to them. A mean is a third of the trace. A numerical range is for every force constant being 0.1 eV/Å² stiffer or softer, and a permittivity is given as over a value where a direction that carries a dipole is too flat to resolve. The permittivity between two fields is the change in electric displacement over the change in field, each applied to the relaxed cell. An axis's soft mode is the lowest transverse vibration that gives at least a tenth of the ions' permittivity along it, or else the one that gives most. Where several give about a tenth, a slight change in the forces can change which that is. A negative frequency is an imaginary one. A polar distortion is one that allows a polarisation which the ions on their ideal sites wouldn't, and may be only a dopant's off-centring. Shifts are from the nearest ideal sites, less the anions' mean shift. Their polarisation has no part from the electrons, and includes that of the atoms that move around a dopant or vacancy, which isn't ferroelectricity. Space groups hold within 0.012 Å, and coordinations are Hoppe's effective ones. A cell's framework is the bonds of the cations on Ti's sites, up to 1.3 times each one's mean length. The cell counts as its phase while it keeps most of the ideal framework's bonds, gains few others, and keeps roughly its shape, so it may be tilted, distorted, or rebuilt around a dopant.", "known_errors": ["Against measurements, where the first method is judged by marks that were set beforehand. In these checks alone, a cell with any polar distortion counts as having a 1/ε of 0, since none of the measured crystals is ferroelectric.", "1/ε of titanates and KTaO₃ at room temperature, in r²SCAN+rVV10, PBEsol and the LDA: 5 values are off by a mean 46%, 61% and 32%, or with signs −43%, −61% and −12% (mark 20%). That misses. Scored again afterwards, with each polar cell's own permittivity: 5 values are off by a mean 36%, 42% and 32%, or with signs −33%, −41% and −12%.", "1/ε of rutile, titanates and BaZrO₃ under 50 K, in r²SCAN+rVV10, PBEsol and the LDA: 6 values are off by a mean 32%, 49% and 31%, or with signs −27%, −49% and −2.7% (mark 20%). That misses.", "1/ε between undoped oxides or their axes, in r²SCAN+rVV10, PBEsol and the LDA: 20 changes are off by 23%, 24% and 26% of their mean size (mark 50%); the sign is right in 20, 20 and 20 of 20 (mark 80%). That passes. Scored again afterwards, with each polar cell's own permittivity: 20 changes are off by 24%, 26% and 26% of their mean size; the sign is right in 20, 19 and 20 of 20.", "1/ε with doping or alloying, in rutile, perovskites and MgO, where Al in rutile has only a sign, in r²SCAN+rVV10, PBEsol and the LDA: 7 changes are off by 132%, 122% and 136% of their mean size (mark 50%); the sign is right in 8, 5 and 7 of 10 (mark 80%). That misses. Scored again afterwards, with each polar cell's own permittivity: 7 changes are off by 62%, 72% and 63% of their mean size; the sign is right in 8, 6 and 7 of 10.", "Whether a crystal, alloy or strained film is ferroelectric when cold, in r²SCAN+rVV10, PBEsol and the LDA: it's right in 17, 15 and 17 of 19 (mark 80%). That passes.", "SrTiO₃'s permittivity between ±1 MV/cm at room temperature, from a fit that is probably extrapolated, and which of two directions in rutile a field lowers more, in r²SCAN+rVV10, PBEsol and the LDA: 1 value is off by 39%, 54% and 17%, or with signs 39%, 54% and 17% (mark 30%); the sign is right in 1, 1 and 1 of 1 (mark 100%). That misses.", "Undoped oxides' soft modes at room temperature, in r²SCAN+rVV10, PBEsol and the LDA: 11 values are off by a mean 17%, 27% and 15%, or with signs −14%, −27% and −9% (mark 15%). That misses.", "Undoped oxides' lattice constants at room temperature, in r²SCAN+rVV10, PBEsol and the LDA: 12 values are off by a mean 0.2%, 0.3% and 1.2%, or with signs −0.2%, −0.3% and −1.2% (mark 0.5%). That passes.", "Undoped oxides' optical permittivity, which for the first method is PBEsol's on its structure, in r²SCAN+rVV10, PBEsol and the LDA: 7 values are off by a mean 15%, 16% and 15%, or with signs 15%, 16% and 15% (mark 10%). That misses.", "Undoped oxides' gaps, mostly optical ones, in HSE06, the dielectric-dependent hybrid, r²SCAN+rVV10, PBEsol and the LDA: 18 values are off by a mean 8%, 6%, 29%, 42% and 40%, or with signs −2.6%, 3.0%, −29%, −42% and −40% (mark 10%); 11 changes are off by 38%, 20%, 38%, 48% and 43% of their mean size (mark 50%); the sign is right in 10, 11, 10, 9 and 10 of 11 (mark 80%). That passes.", "Undoped SrTiO₃ is slightly ferroelectric here in r²SCAN+rVV10 and PBEsol, but not in the LDA, so a change that undoes this can raise its permittivity. The real crystal isn't polar even when cold, because of its ions' quantum motion, which is left out here.", "A ferroelectric cell's permittivity is that of one frozen domain. So a dopant or strain that makes it more polar can lower it here, and yet raise it at room temperature, by bringing the Curie point nearer. No such permittivity has a check against measurements.", "A finer k-mesh moved a soft mode's force constant by up to 0.1 eV/Å² in rutile, anatase and SrTiO₃, which is about 3% of a permittivity of 100, and 30% of one of 1,000. Equivalent axes can differ by as much. Four cases were repeated whole on finer meshes, which moved their gaps by under 1%.", "In the first 63 repeats in Quantum ESPRESSO, with other potentials, PBEsol's 1/ε differed by a median 3%. Soft crystals differed more: KTaO₃'s permittivity was about 330 here and 2,500 there, and BaO's 109 and 75.", "A doped cell is one arrangement, and not an average over them. So the arrangement, and the cell's shape, can decide the sign of a change, and of a trend with the share.", "The learned potential slightly favours polar forms. Of the first 135 cells that were searched again from another seed, two ended lower, by 1 and 4 meV per formula unit. "], "doubts": ["Some of these results are doubtful; see the notes after them."], "static_permittivity_along_a_b_c": {"r²SCAN+rVV10": [211, 125, 65.0], "PBEsol": [235, 126, 64.1], "LDA": [184, 208, 58.7]}, "mean_static_permittivity": {"r²SCAN+rVV10": 133, "PBEsol": 142, "LDA": 150}, "principal_static_permittivities": {"r²SCAN+rVV10": [62.9, 119, 218], "PBEsol": [61.8, 120, 243], "LDA": [58.7, 160, 232]}, "optical_permittivity_along_a_b_c": {"PBEsol on the r²SCAN+rVV10 structure": [6.22, 6.18, 5.97], "PBEsol": [6.22, 6.18, 5.98], "LDA": [6.34, 6.44, 6.13]}, "along a (the most polarisable axis in PBEsol)": {"static_permittivity's_numerical_range": {"r²SCAN+rVV10": [195, 230], "PBEsol": [214, 264], "LDA": [172, 200]}, "permittivity_between_fields_of_±1_MV_per_cm": {"r²SCAN+rVV10": 166, "PBEsol": 169, "LDA": 147}, "polarisation_gained_in_each_field_uC_per_cm2": {"r²SCAN+rVV10": [11.47, 17.73], "PBEsol": [12.32, 17.39], "LDA": [12.1, 13.82]}, "energy_stored_in_each_field_J_per_cm3": {"r²SCAN+rVV10": [4.88, 7.82], "PBEsol": [5.19, 7.36], "LDA": [5.34, 6.05]}}, "soft_mode_along_a_b_c_per_cm": {"r²SCAN+rVV10": [102, 102, 126], "PBEsol": [83, 116, 126], "LDA": [78, 55, 128]}, "its_share_of_the_ions'_permittivity": {"r²SCAN+rVV10": [0.45, 0.12, 0.35], "PBEsol": [0.13, 0.12, 0.29], "LDA": [0.17, 0.15, 0.13]}, "the_cell's_lowest_and_highest_optical_vibration_per_cm": {"PBEsol": [59, 902]}, "gap_eV": {"r²SCAN+rVV10": 1.62, "PBEsol": 1.33, "LDA": 1.13, "HSE06": 2.62, "dielectric-dependent hybrid": 2.65}, "dielectric-dependent_hybrid's_share_of_exact_exchange": 0.163, "space_group": {"r²SCAN+rVV10": "P1, with a polar distortion", "PBEsol": "P1, with a polar distortion", "LDA": "P1, with a polar distortion"}, "a_b_c_A": {"r²SCAN+rVV10": [3.854, 3.873, 3.934], "PBEsol": [3.85, 3.87, 3.931], "LDA": [3.818, 3.828, 3.896]}, "angles_deg": {"r²SCAN+rVV10": [90.2, 90.0, 90.0], "PBEsol": [90.2, 90.0, 90.0], "LDA": [90.1, 90.0, 90.0]}, "volume_per_formula_unit_A3": {"r²SCAN+rVV10": 58.73, "PBEsol": 58.57, "LDA": 56.93}, "mean_polar_shift_of_Ti_along_a_b_c_A": {"r²SCAN+rVV10": [0.022, -0.061, 0.124], "PBEsol": [0.019, -0.062, 0.127], "LDA": [0.006, -0.03, 0.111]}, "polarisation_of_the_ions'_shifts_by_formal_charges_uC_per_cm2": {"r²SCAN+rVV10": 17.7, "PBEsol": 18.4, "LDA": 14.7}, "mean_angle_at_the_anions_that_join_octahedra_deg": {"r²SCAN+rVV10": 169.6, "PBEsol": 169.2, "LDA": 169.6}, "what_explains_them_in_r²SCAN+rVV10": {"by_element": {"Sr": {"mean_bond_A": 2.7, "shortest_bond_A": 2.553, "coordination": 11.1, "largest_shift_A": 0.24, "mean_PBEsol_born_charge_along_a_b_c_e": [2.47, 2.52, 2.64]}, "Ti": {"mean_bond_A": 1.938, "shortest_bond_A": 1.812, "coordination": 5.6, "largest_shift_A": 0.2, "mean_PBEsol_born_charge_along_a_b_c_e": [7.26, 7.16, 6.68]}, "W": {"mean_bond_A": 1.908, "shortest_bond_A": 1.841, "coordination": 5.9, "largest_shift_A": 0.07, "mean_PBEsol_born_charge_along_a_b_c_e": [9.05, 9.03, 8.85]}, "O": {"largest_shift_A": 0.3, "mean_PBEsol_born_charge_along_a_b_c_e": [-3.19, -3.17, -3.07]}}, "framework's_bonds": {"ideal": 24, "lost": 0, "new": 0}, "valence_edge": {"over_the_mean_potential_at_the_oxygen_cores_eV": 122.72, "elements'_shares": {"O": 0.97}}, "conduction_edge": {"over_the_mean_potential_at_the_oxygen_cores_eV": 124.35, "elements'_shares": {"Ti": 0.44, "W": 0.44, "O": 0.11}}}, "changes": {"from": "perovskite SrTiO₃, stress-free", "1000 over the mean static permittivity": {"r²SCAN+rVV10": 6.0, "PBEsol": 4.0, "LDA": 5.2, "methods_agree_on_the_sign": "yes"}, "the permittivity between fields of ±1 MV/cm along the most polarisable axis": {"r²SCAN+rVV10": -73.0, "PBEsol": -98.0, "LDA": -48.0, "methods_agree_on_the_sign": "yes"}, "the gap, in eV": {"r²SCAN+rVV10": -0.76, "PBEsol": -0.79, "LDA": -0.85, "HSE06": -0.87, "dielectric-dependent hybrid": -0.77, "methods_agree_on_the_sign": "yes"}}, "r²SCAN+rVV10_structure": {"cell_A": [[3.855, 3.874, -0.006], [3.854, -3.872, 0.007], [-0.001, 0.013, -7.868]], "fractional_positions": {"Sr": "0.9979 0.0035 0.4751; 0.4989 0.5030 0.4860; 0.4992 0.5034 0.0115", "Ti": "0.9931 0.5150 0.7468; 0.9983 0.5036 0.2296; 0.4987 0.0037 0.2403", "W": "0.4926 0.0068 0.7546", "O": "0.0073 0.4947 0.5132; 0.9982 0.4992 0.9992; 0.2273 0.2130 0.7512; 0.4965 0.9985 0.5101; 0.2615 0.2546 0.2569; 0.5061 0.9959 0.9958; 0.2940 0.7129 0.7525; 0.2555 0.7464 0.2600; 0.7114 0.2780 0.7499; 0.7730 0.7776 0.7428; 0.7475 0.2496 0.2625; 0.7429 0.7407 0.2620"}}, "notes_on_the_results": {"doubts": ["In r²SCAN+rVV10, PBEsol and the LDA the cell is polar, so its permittivity may be a frozen ferroelectric's, and far from that at room temperature."]}, "run_times": ["a search with the learned potential PET-MAD (19 atoms): 147 s on 16 vCPUs (AMD EPYC).", "PBEsol relaxation in VASP, 3 runs (19 atoms): 221 to 662 s each on 16 vCPUs (AMD EPYC).", "PBEsol forces on displaced atoms in VASP, 6 runs (19 atoms): 859 to 1,210 s each on 16 vCPUs (AMD EPYC, Intel Xeon).", "r²SCAN+rVV10 relaxation in VASP (19 atoms): 991 s on 16 vCPUs (AMD EPYC).", "PBEsol permittivity and Born charges by perturbation theory in VASP, 2 runs (19 atoms): 597 to 644 s each on 16 vCPUs (AMD EPYC).", "r²SCAN+rVV10 forces on displaced atoms in VASP, 6 runs (19 atoms): 512 to 1,019 s each on 16 vCPUs (AMD EPYC).", "r²SCAN+rVV10 relaxation under constant forces in VASP, 4 runs (19 atoms): 619 to 1,520 s each on 16 vCPUs (AMD EPYC).", "r²SCAN+rVV10 levels on a fine mesh in VASP (19 atoms): 338 s on 16 vCPUs (AMD EPYC).", "PBEsol relaxation under constant forces in VASP, 2 runs (19 atoms): 237 to 379 s each on 16 vCPUs (AMD EPYC, Intel Xeon).", "PBEsol levels on a fine mesh in VASP, 2 runs (19 atoms): 206 to 217 s each on 16 vCPUs (AMD EPYC).", "LDA relaxation in VASP (19 atoms): 393 s on 16 vCPUs (AMD EPYC).", "LDA forces on displaced atoms in VASP, 3 runs (19 atoms): 338 to 678 s each on 16 vCPUs (AMD EPYC, Intel Xeon).", "LDA permittivity and Born charges by perturbation theory in VASP (19 atoms): 534 s on 16 vCPUs (AMD EPYC).", "LDA relaxation under constant forces in VASP, 2 runs (19 atoms): 233 to 796 s each on 16 vCPUs (AMD EPYC).", "LDA levels on a fine mesh in VASP (19 atoms): 249 s on 16 vCPUs (AMD EPYC).", "HSE06 single point in VASP (19 atoms): 451 s on 32 vCPUs (AMD EPYC).", "dielectric-dependent hybrid single point in VASP (19 atoms): 287 s on 32 vCPUs (AMD EPYC)."]}